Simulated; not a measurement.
{"formula": "BaLaCuS3", "space_group": "Pnma", "property": "Bader charges", "method": {"name": "r²SCAN, with Bader's analysis of the density", "program": "our DFT code", "known_error": "In our tests on over 100 crystals, our DFT code's and VASP's mean charges of an element differed by 0.01 e in the median, and by about 0.3 e at most, in perchlorates, where our DFT code's match a calculation with all the electrons."}, "notes": ["Sites are numbered by element in the order of the structure's list, and are given only where an element's atoms differ by 0.05 e or more.", "A Bader charge is not an oxidation state: in a salt it's usually smaller, and in an alloy it also counts how the atoms share the space.", "Our own script averages the atoms' charges, and gives any maximum of the density on a bond between two like atoms of a non-metal or metalloid to those atoms.", "The remaining notes are on the crystal's structure and ground state.", "A crystal with this formula and space group has been made, but this one began from another, predicted structure, and needn't have the same arrangement of atoms.", "r²SCAN puts Cu's and Ag's filled d levels too high, so such a compound's gap is typically 0.6 to 1.1 eV too narrow, and can close."], "caution": "The crystal's structure or ground state is in some doubt; see the notes after the results.", "values": {"mean_charges_e": {"Ba": 1.48, "La": 1.88, "Cu": 0.43, "S": -1.26}, "charges_of_unlike_sites_e": {"S1": -1.31, "S2": -1.25, "S3": -1.23}, "mean_basin_volumes_Å3": {"Ba": 26.0, "La": 21.2, "Cu": 13.8, "S": 28.8}}, "structure": {"cell": {"a": 9.167, "b": 4.178, "c": 15.4}, "sites": [["Ba", "4c", 0.0727, 0.25, 0.1984], ["La", "4c", 0.3016, 0.25, 0.9535], ["Cu", "4c", 0.1349, 0.25, 0.6336], ["S", "4c", 0.192, 0.25, 0.7807], ["S", "4c", 0.3426, 0.25, 0.546], ["S", "4c", 0.492, 0.25, 0.1041]], "relaxed_in": "r²SCAN", "starting_structure": "a calculated one from the Open Quantum Materials Database"}, "ground_state": {"method": "r²SCAN", "program": "our DFT code", "energy_above_hull_meV_per_atom": 26, "magnetic_order": "none"}, "notes_on_the_results": {"notes": ["The remaining notes are on the crystal's structure and ground state.", "The crystal lies 26 meV per atom above another structure of this formula, one from the Materials Project in space group Pnma too but with its atoms arranged differently."]}, "run_times": {"this_property": ["Our DFT code, r²SCAN single point with Bader charges (24 atoms, 72 k-points): 19 s on 16 vCPUs (AMD EPYC)."]}}